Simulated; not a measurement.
{"formula": "NdGaO3", "space_group": "Pnma", "property": "sound speeds, the Debye temperature, and rough estimates of the thermal conductivity", "method": {"name": "Christoffel's equation for sound, starting from the crystal as relaxed in rVV10", "program": "VASP 6.6.1", "run_in": "rVV10", "by_quantity": ["Debye temperature, longitudinal speed of sound, transverse speed of sound: rVV10, from the elastic constants"], "in_general": "The elastic constants, from strained cells in the ground state's own method, give the speeds and the Debye temperature. Cahill's model gives the conductivity of a glass, and Slack's formula a rough one for the crystal, with no scattering calculated and the anharmonicity guessed from Poisson's ratio. In our test on 51 measured crystals, with r²SCAN's elastic constants, Slack's was typically off by a factor of 2.6, either way. The ground state's own program gives the stresses. Our own scripts fit the elastic constants to them, and apply the published formulas.", "caveats": ["Our PAW files hold the 4f electrons of Nd in the core, as those of a trivalent ion, so its 4f moments and levels are left out unless a method treats that shell by name."]}, "values": {"longitudinal_sound_speed_of_a_polycrystal_in_km/s": 6.03, "shear_sound_speed_of_a_polycrystal_in_km/s": 3.23, "Debye_mean_of_the_sound_speeds_in_km/s": 3.59, "highest_sound_speed_in_any_direction_in_km/s": 6.32, "lowest_sound_speed_in_any_direction_in_km/s": 2.83, "acoustic_impedance_of_a_polycrystal_in_MRayl": 43.1, "Debye_temperature_from_the_elastic_constants_in_K": 464, "least_lattice_thermal_conductivity_at_300_K_by_Cahill's_model_in_W/(m_K)": 1.12, "lattice_thermal_conductivity_at_300_K_by_Slack's_formula_in_W/(m_K)": 5.4}, "structure": {"cell": {"a": 5.646, "b": 7.837, "c": 5.503}, "sites": [["Nd", "4c", 0.0514, 0.25, 0.488], ["Ga", "4a", 0, 0, 0], ["O", "4c", 0.4776, 0.25, 0.5869], ["O", "8d", 0.2062, 0.5461, 0.7066]], "relaxed_in": "rVV10", "starting_structure": "a measured one from the Crystallography Open Database"}, "notes_on_the_results": {"notes": ["Sound, from the elastic constants by VASP's rVV10: in a polycrystal 6.03 km/s lengthwise and 3.23 in shear, from a bulk modulus of 161 GPa, a shear modulus of 74.5 GPa and a density of 7.15 g/cm³. Its acoustic impedance is 43.1 MRayl.", "The three waves' speeds in km/s are 5.44, 3.81 and 3.00 along a; 5.94, 3.81 and 3.52 along b; 6.19, 3.52 and 3.00 along c. Over all directions they range from 2.83 to 6.32.", "Debye temperature: 464 K, from a mean speed of 3.59 km/s, which is over the single crystal's directions and weights the slowest waves most.", "Cahill's model gives 1.12 W/(m K) at 300 K for the conductivity that its lattice would have as a glass, which is roughly the least that it could have.", "Slack's formula gives 5.4 W/(m K) at 300 K, for 20 atoms in the primitive cell and a Grüneisen parameter of 1.77, which is only guessed from Poisson's ratio, 0.30. No scattering of phonons was calculated."]}, "run_times": {"this_calculation": ["The learned potential PET-OMat, finite-difference Hessian to precondition DFT's relaxation, 7 runs (20 atoms): 9 to 16 s each on 4 vCPUs (Intel Xeon), summing to 76 s.", "VASP, rVV10 relaxation in a fixed cell for the elastic constants, 7 runs (20 atoms, 90 k-points): from 2.3 min (2 steps) to 5.2 min (3 steps) on 32 vCPUs, summing to 31 min.", "Together these used 17 vCPU-hours."]}}